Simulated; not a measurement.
{"formula": "CaNi2O4", "space_group": "C2/c", "property": "a calculation that gave no result", "of": {"calculation": "magnetocrystalline anisotropy", "settings": {"functional": "r2SCAN", "self-consistent": false}}, "method": {"name": "magnetocrystalline anisotropy, for the crystal as relaxed in r²SCAN+U (U = 2.4 eV on Ni)", "program": "dft"}, "notes": ["The remaining notes are on the crystal's structure and ground state.", "In our tests on oxides, the gap in r²SCAN with a U missed measured ones by 0.5 eV on average, and was about as often too wide as too narrow.", "r²SCAN+U can choose the wrong magnetic order, or give one to a crystal that really has none."], "caution": "The crystal's structure or ground state is in some doubt; see the notes after the results.", "structure": {"cell": {"a": 7.713, "b": 8.817, "c": 5.886, "beta": 129.21}, "sites": [["Ca", "4e", 0, 0.3872, 0.25], ["Ni", "4a", 0, 0, 0], ["Ni", "4c", 0.25, 0.25, 0], ["O", "8f", 0.0158, 0.2125, 0.0001], ["O", "8f", 0.2338, 0.0368, 0.9062]], "relaxed_in": "r²SCAN+U (U = 2.4 eV on Ni)", "starting_structure": "a calculated one from the Materials Project"}, "ground_state": {"method": "r²SCAN+U", "program": "dft", "energy_above_hull_meV_per_atom": 83, "magnetic_order": "antiferromagnetic"}, "notes_on_the_results": {"notes": ["The anisotropy is not settled, since second variation couldn't be solved, and self-consistent runs alone aren't made for an order of so low a symmetry. The finest k-mesh has 125 points, with a smearing of 0.05 eV.", "The remaining notes are on the crystal's structure and ground state.", "The crystal's relaxation began in space group P-1 with 14 atoms in the primitive cell, and ended within 0.03 Å of the higher symmetry of space group C2/c.", "Another structure of this formula, one from the Materials Project in space group Pnma, lies 74 meV per atom below the crystal."]}, "run_times": {"this_calculation": ["r²SCAN single point with force-theorem magnetic anisotropy, stopped by an error (14 atoms, 4×4×4 k-mesh, spin-polarised): 32 s on 16 vCPUs (AMD EPYC).", "r²SCAN single point (14 atoms, 4×4×4 k-mesh, spin-polarised): 53 s on 4 vCPUs (AMD EPYC).", "r²SCAN single point (14 atoms, 5×5×5 k-mesh, spin-polarised): 26 s on 16 vCPUs (AMD EPYC).", "pymatgen, Ewald sums of magnetic dipoles: 1 s on 4 vCPUs (AMD EPYC).", "Together these used 19 vCPU-minutes."]}}